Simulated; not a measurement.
{"formula": "RbBe2InF8", "space_group": "C2/m", "property": "Bader charges", "method": {"name": "r²SCAN, with Bader's analysis of the density", "program": "our DFT code", "known_error": "In our tests on over 100 crystals, our DFT code's and VASP's mean charges of an element differed by 0.01 e in the median, and by about 0.3 e at most, in perchlorates, where our DFT code's match a calculation with all the electrons."}, "notes": ["Sites are numbered by element in the order of the structure's list, and are given only where an element's atoms differ by 0.05 e or more.", "A Bader charge is not an oxidation state: in a salt it's usually smaller, and in an alloy it also counts how the atoms share the space.", "Our own script averages the atoms' charges, and gives any maximum of the density on a bond between two like atoms of a non-metal or metalloid to those atoms.", "The remaining notes are on the crystal's structure and ground state.", "The gap of a halide in r²SCAN is typically 25 to 35% too narrow, by our tests."], "values": {"mean_charges_e": {"Rb": 0.94, "Be": 1.78, "In": 2.25, "F": -0.84}, "charges_of_unlike_sites_e": {"F1": -0.83, "F2": -0.89, "F3": -0.83}, "mean_basin_volumes_Å3": {"Rb": 27.1, "Be": 1.3, "In": 11.0, "F": 16.2}}, "structure": {"cell": {"a": 8.226, "b": 5.376, "c": 8.251, "beta": 95.32}, "sites": [["Rb", "2a", 0, 0, 0], ["Be", "4i", 0.3781, 0, 0.7068], ["In", "2c", 0, 0, 0.5], ["F", "4i", 0.2502, 0, 0.5525], ["F", "4i", 0.3123, 0, 0.8675], ["F", "8j", 0.0127, 0.263, 0.3165]], "relaxed_in": "r²SCAN", "starting_structure": "a calculated one from the Alexandria database"}, "ground_state": {"method": "r²SCAN", "program": "our DFT code", "energy_above_hull_meV_per_atom": 19, "magnetic_order": "none"}, "notes_on_the_results": {"notes": ["The basins leave out 6% of the cell, where the density is under 0.001 electrons per bohr³."]}, "run_times": {"this_property": ["Our DFT code, r²SCAN single point with Bader charges (12 atoms, 240 k-points): 24 s on 4 vCPUs (Intel Xeon)."]}}